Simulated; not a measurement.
{"formula": "Sc4Mg5In", "space_group": "C2/m", "property": "plasma frequency and Fermi velocity", "method": {"name": "r²SCAN", "program": "The DFT code and BoltzTraP2 26.3.1", "known_error": "In our tests on 28 metals, its plasma frequencies missed the measured ones by 13% in the median and were mostly too high, most of all in the magnets Fe and FeSn, at 1.7 and 2.6 times the measured."}, "notes": ["BoltzTraP2 interpolated the bands from 706 irreducible k-points. The sums over the Fermi surface are at 300 K, without spin–orbit coupling. The plasma frequency is Drude's, unscreened. All electrons are taken to have one mean free path λ, which isn't calculated. Correlations that make electrons heavier are left out.", "These are the figures of the magnetic order that is given, and can change much with that order."], "caution": "The crystal's structure or ground state is in some doubt; see the notes after the results.", "values": {"plasma_frequency_eV": 3.02, "rms_fermi_velocity_1e5_m_per_s": 3.5, "resistivity_times_mean_free_path_1e-16_ohm_m2": 20.4, "lowest_plasma_frequency_eV": 2.86, "highest_plasma_frequency_eV": 3.2, "resistivity_times_mean_free_path_along_best_axis_1e-16_ohm_m2": 19.1, "resistivity_times_mean_free_path_along_worst_axis_1e-16_ohm_m2": 22.6, "spin_polarisation_of_current_percent": 2}, "structure": {"cell": {"a": 14.952, "b": 5.048, "c": 6.234, "beta": 105.07}, "sites": [["Sc", "4i", 0.1965, 0, 0.7997], ["Sc", "4i", 0.4012, 0, 0.6031], ["Mg", "2a", 0, 0, 0], ["Mg", "4i", 0.2015, 0, 0.2995], ["Mg", "4i", 0.3979, 0, 0.09], ["In", "2c", 0, 0, 0.5]], "relaxed_in": "r²SCAN", "starting_structure": "a calculated one from the Alexandria database"}, "ground_state": {"method": "r²SCAN", "program": "dft", "energy_above_hull_meV_per_atom": 16, "magnetic_order": "ferromagnetic", "kind_of_order_is_decided_in_this_method": false}, "notes_on_the_results": {"notes": ["The plasma frequency is 3.20 eV at 6° from the normal to the bc plane, 3.01 along b and 2.86 at 6° from c, with a root mean square of 3.02.", "The resistivity times λ is 19.1 × 10⁻¹⁶ Ω m² at 13° from the normal to the bc plane, 19.7 along b and 22.6 at 13° from c, with a harmonic mean of 20.4.", "The mean plasma frequency is 2.16 eV for the majority spin and 2.12 eV for the minority spin, which add in squares. In these sums the two spins have 0.35 and 0.29 states per eV and atom, with root-mean-square velocities of 3.38 and 3.64 × 10⁵ m/s. With one relaxation time, the current's spin polarisation is 2%, in favour of the majority spin.", "The remaining notes are on the crystal's structure and ground state.", "The magnetic order is undecided, since the lowest states are too close to rank with confidence. DFT often gives a metal weak moments that the real one lacks, so this one's may not be real."]}, "run_times": {"this_property": ["r²SCAN single point with band energies, 5 runs (10 atoms, 420 k-points, spin-polarised): from 33 s (bands at 282 k-points) to 45 s (bands at 706 k-points) on 16 vCPUs (AMD EPYC), summing to 3.1 min.", "BoltzTraP2, band interpolation and Boltzmann transport, 3 runs (10 atoms, 13 bands): from 4 s (104 irreducible k-points) to 6 s (706 irreducible k-points) on 4 vCPUs (AMD EPYC), summing to 14 s.", "Together these used 51 vCPU-minutes."]}}